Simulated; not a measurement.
{"formula": "AgAl5Po8", "space_group": "C2", "property": "Bader charges", "method": {"name": "r²SCAN+rVV10, with Bader's analysis of the density", "program": "our DFT code", "known_error": "In our tests on over 100 crystals, our DFT code's and VASP's mean charges of an element differed by 0.01 e in the median, and by about 0.3 e at most, in perchlorates, where our DFT code's match a calculation with all the electrons."}, "notes": ["Sites are numbered by element in the order of the structure's list, and are given only where an element's atoms differ by 0.05 e or more.", "A Bader charge is not an oxidation state: in a salt it's usually smaller, and in an alloy it also counts how the atoms share the space.", "Our own script averages the atoms' charges, and gives any maximum of the density on a bond between two like atoms of a non-metal or metalloid to those atoms.", "The values leave out spin–orbit coupling.", "The remaining notes are on the crystal's structure and ground state.", "Nearly all the compounds of Po from which the hull is built are copies of like elements' compounds, so a missing competing phase is likelier than usual.", "Without spin–orbit coupling, the gap in r²SCAN+rVV10 of a compound of Pb, Bi or Po can be far wider than the real one, as it is in PbTe and Bi₂Te₃.", "With spin–orbit coupling a gap in r²SCAN+rVV10 is usually too narrow, so it needn't be nearer the real one than the gap without."], "values": {"mean_charges_e": {"Ag": 0.02, "Al": 1.72, "Po": -1.08}, "charges_of_unlike_sites_e": {"Po1": -1.14, "Po2": -1.01, "Po3": -1.16, "Po4": -1.0}, "mean_basin_volumes_Å3": {"Ag": 26.1, "Al": 11.5, "Po": 48.9}}, "structure": {"cell": {"a": 8.792, "b": 12.245, "c": 8.817, "beta": 90.37}, "sites": [["Ag", "2a", 0, 0, 0], ["Al", "2a", 0, 0.4814, 0], ["Al", "2b", 0, 0.0095, 0.5], ["Al", "2b", 0, 0.4934, 0.5], ["Al", "4c", 0.2364, 0.2453, 0.2513], ["Po", "4c", 0.0108, 0.6277, 0.2474], ["Po", "4c", 0.0291, 0.1374, 0.7443], ["Po", "4c", 0.2428, 0.8639, 0.4791], ["Po", "4c", 0.2492, 0.3545, 0.9851]], "relaxed_in": "r²SCAN+rVV10", "starting_structure": "a guess, made by putting other elements into another crystal's structure, with its cell estimated from like compounds, by learned potentials and a fit to DFT's volumes"}, "ground_state": {"method": "r²SCAN+rVV10", "program": "our DFT code", "energy_above_hull_meV_per_atom": 13, "magnetic_order": "none"}, "run_times": {"this_property": ["Our DFT code, r²SCAN+rVV10 single point with Bader charges (14 atoms, 96 k-points): 37 s on 16 vCPUs (Intel Xeon)."]}}